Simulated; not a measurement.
{"formula": "Hf3Ni2Zn3", "space_group": "P-62m", "property": "optical response and colour of a metal", "method": {"name": "r²SCAN", "program": "dft", "known_error": "In our tests on 21 metals, its reflectance near 633 nm missed the measured one by 4 percentage points in the median, but by 19 to 28 in copper, TiN and AuAl₂, and in an earlier test by 38 in VN."}, "notes": ["The spectrum is that of independent particles, without local fields or spin–orbit coupling. The free electrons' damping isn't calculated, but taken as 0.1 eV. The transitions between bands are smeared by 0.1 eV, and their lifetimes, which would smooth peaks and dips, are left out.", "A reflectance is a flat surface's at normal incidence, and the colour is that of its mirror reflection in daylight. They and ε are means over polarisations. The film is free-standing and has that mean ε, and the sunlight is AM1.5G. The sphere is far smaller than the wavelength, and a value for a range is a mean over photon energy.", "The lowest plasmon is taken as the first energy at which ε₁ rises through zero with an ε₂ under 2, or under 5 if that zero is sharp. The strongest peak of energy loss can lie far higher. Over 8 eV ε₁ often grazes zero, so the plasmon can be many eV wide, and another zero could have counted. Its energy hasn't been tested against measurement."], "structure": {"cell": {"a": 6.697, "c": 3.341}, "sites": [["Hf", "3f", 0.4161, 0, 0], ["Ni", "2d", "1/3", "2/3", 0.5], ["Zn", "3g", 0.7695, 0, 0.5]], "relaxed_in": "r²SCAN", "starting_structure": "a calculated one from the Alexandria database"}, "values": {"unscreened_plasma_energy_of_free_electrons_eV": 4.23, "least_unscreened_plasma_energy_over_polarisations_eV": 3.39, "polarisation_of_plasmon_and_onset": "along c", "lowest_plasmon_eV": 15.37, "interband_onset_eV": null, "reflectance_percent": {"450 nm": 52, "550 nm": 54, "633 nm": 58, "650 nm": 58}, "permittivity_at_633_nm": {"ε1": -3.5, "ε2": 23}, "interband_ε2": {"0.5 eV": 54, "0.75 eV": 30, "1 eV": 31, "1.25 eV": 24, "1.5 eV": 27, "2 eV": 21, "3 eV": 16, "5 eV": 7.8}, "plasmonic_quality_−ε1/ε2_at_633_nm": 0.15, "colour_CIELAB": {"L*": 78, "a*": 2, "b*": 2, "C*": 3}, "sunlight_absorbed_by_an_opaque_piece_percent": 41, "daylight_through_a_10_nm_film_percent": 23, "width_of_hyperbolic_range_eV": 0.0, "absorption_of_a_small_sphere_in_water_um2_per_um3": {"400 to 700 nm": 14, "700 to 1350 nm": 5.1}, "mean_interband_ε2_from_800_to_2500_nm": 31}, "ground_state": {"method": "r²SCAN", "program": "dft", "energy_above_hull_meV_per_atom": 39, "magnetic_order": "none"}, "notes_on_the_results": {"notes": ["The free electrons' plasma energy is 4.23 eV (3.4 across c and 5.5 along c). The plasmon is given for light polarised along c, where the crystal conducts best. That polarisation's ε₁ first rises through zero at 2.03 eV, but with an ε₂ of 14 that is too damped to count as a plasmon. The lowest zero that is sharp, or has little loss, is the plasmon at 15.37 eV.", "For light polarised along c, the ε₂ of the transitions between bands is already over 1 at 0.3 eV, the lowest energy that is looked at, so no onset is given. A clear window, in which it stays under 1 just above the plasmon, is looked for only where the plasmon lies under 5 eV.", "At 633 nm, by axis, ε is −4.5 + 27i across c and −1.3 + 14i along c. Depending on the polarisation, it reflects 61% across c and 50% along c, a contrast of 11 points.", "The absorption of a small sphere of it in water has no strong, clear peak between 0.5 and 5 eV, but rises to 65 μm² per μm³ by 5 eV. The sphere's plasmon needs ε₁ near −3.5 and a small ε₂.", "From 1.06 eV to 1.81 eV, ε₁ is negative for one polarisation and positive for another, and that is the widest of several such stretches. But to count as hyperbolic it has to be larger in size than ε₂ in both, and no such range is 0.05 eV wide. Within that stretch it comes nearest at 1.46 eV, where ε is 9.5 + 30i across c and −6.9 + 21i along c."]}, "run_times": {"this_property": ["r²SCAN single point with independent-particle optics (8 atoms, 637 k-points, 143 bands, k·p interpolation between the k-points): 96 s on 4 vCPUs (AMD EPYC)."]}}